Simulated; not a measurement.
{"series": "The asymmetric 34.3° tilt boundary about [110], (-6 6 5)/(1 -1 -3) in cubic conductors", "what_changes": "the conductor", "about": "These values are gathered from the members' own records, and the series may have further members that aren't given here. A pair of members is compared in the methods that have both. The methods disagree on it if two put it in opposite orders, each by more than any stated margin, and it's otherwise too close to tell if one is within that margin. Signs are counted likewise. A percentage is null where the mean size is within the margin. Agreement between methods doesn't show that they're right.", "quantities": [{"quantity": "the specific resistance at 300 K, in fΩ m²", "methods_and_checks": [{"for": ["Cu (fcc)", "Mo (bcc)"], "about": "Plane-wave DFT, of one flat boundary in a small repeat, which r²SCAN relaxed from learned potentials' proposals. A resistance is from the Landauer transmission, and leaves out the perfect crystals' ballistic one. This method missed its lab check. As a share of what measured polycrystals show for each boundary crossed, which is itself uncertain by up to twofold, the median resistance of three to five clean general boundaries was about 110% in Al, 30% in Cu and 30% in Ni. Against less certain measurements it was about 110% in Ag, 50% in Au and 90% in Mo. In Zn the search gave too few boundaries to compare. Earlier studies by this method missed too, as real boundaries in bulk metals resisted more than the calculated ones. These energies haven't been compared with measurements."}, {"for": ["NiAl (CsCl type)", "RuAl (CsCl type)"], "about": "Plane-wave DFT, of one flat boundary in a small repeat, which r²SCAN relaxed from learned potentials' proposals. A resistance is from the Landauer transmission, and leaves out the perfect crystals' ballistic one. We found no usable measurement of the resistance of a boundary or fault in such a compound. On elemental metals' clean boundaries this method missed its lab check, as in earlier studies, since real polycrystals resisted up to several times as much. These energies haven't been compared with measurements."}], "members": [{"member": "Cu (fcc)", "note": "Atoms in the middle between the two boundaries lie up to 0.3 Å from the crystal's sites, so the junction is strained where it meets the perfect crystals, and a longer cell may give other values. In PBEsol: a crystal's potential in the slab strays from its bulk's by over 0.15 eV somewhere, so the slab may be too short.", "r²SCAN": 0.179, "PBEsol": 0.178, "LAK": 0.183}, {"member": "Mo (bcc)", "r²SCAN": 1.0, "PBEsol": 0.945, "LAK": 1.07}, {"member": "NiAl (CsCl type)", "note": "Fewer than two of the independent searches ended on a form that r²SCAN puts within 0.03 J/m² of this one, so a lower one may well exist.", "r²SCAN": 0.876, "PBEsol": 0.848, "LAK": 0.916}, {"member": "RuAl (CsCl type)", "r²SCAN": 1.44, "PBEsol": 1.37, "LAK": 1.53}], "agreement": {"margin": 0.05, "all methods": {"on_each_member's_sign": {"agree": 4, "disagree": 0}, "on_each_pair's_order": {"agree": 6, "disagree": 0}}, "PBEsol against r²SCAN": {"on_each_member's_sign": {"agree": 4, "disagree": 0}, "on_each_pair's_order": {"agree": 6, "disagree": 0}, "mean_difference": -0.0385, "mean_absolute_difference_as_percent_of_the_mean_size": 4.4, "mean_absolute_difference_in_changes_between_members_as_percent_of_their_mean_size": 6.0}, "LAK against r²SCAN": {"on_each_member's_sign": {"agree": 4, "disagree": 0}, "on_each_pair's_order": {"agree": 6, "disagree": 0}, "mean_difference": 0.051, "mean_absolute_difference_as_percent_of_the_mean_size": 5.8, "mean_absolute_difference_in_changes_between_members_as_percent_of_their_mean_size": 7.4}}}, {"quantity": "the energy, in J/m²", "methods_and_checks": [{"for": ["Cu (fcc)", "Mo (bcc)"], "about": "Plane-wave DFT, of one flat boundary in a small repeat, which r²SCAN relaxed from learned potentials' proposals. A resistance is from the Landauer transmission, and leaves out the perfect crystals' ballistic one. This method missed its lab check. As a share of what measured polycrystals show for each boundary crossed, which is itself uncertain by up to twofold, the median resistance of three to five clean general boundaries was about 110% in Al, 30% in Cu and 30% in Ni. Against less certain measurements it was about 110% in Ag, 50% in Au and 90% in Mo. In Zn the search gave too few boundaries to compare. Earlier studies by this method missed too, as real boundaries in bulk metals resisted more than the calculated ones. These energies haven't been compared with measurements."}, {"for": ["NiAl (CsCl type)", "RuAl (CsCl type)"], "about": "Plane-wave DFT, of one flat boundary in a small repeat, which r²SCAN relaxed from learned potentials' proposals. A resistance is from the Landauer transmission, and leaves out the perfect crystals' ballistic one. We found no usable measurement of the resistance of a boundary or fault in such a compound. On elemental metals' clean boundaries this method missed its lab check, as in earlier studies, since real polycrystals resisted up to several times as much. These energies haven't been compared with measurements."}], "members": [{"member": "Cu (fcc)", "note": "Atoms in the middle between the two boundaries lie up to 0.3 Å from the crystal's sites, so the junction is strained where it meets the perfect crystals, and a longer cell may give other values. In PBEsol: a crystal's potential in the slab strays from its bulk's by over 0.15 eV somewhere, so the slab may be too short.", "r²SCAN": 0.78, "PBEsol": 0.81, "RPBE": 0.63}, {"member": "Mo (bcc)", "r²SCAN": 2.19, "PBEsol": 2.15, "RPBE": 1.96}, {"member": "NiAl (CsCl type)", "note": "Fewer than two of the independent searches ended on a form that r²SCAN puts within 0.03 J/m² of this one, so a lower one may well exist.", "r²SCAN": 1.17, "PBEsol": 1.07, "RPBE": 0.97}, {"member": "RuAl (CsCl type)", "r²SCAN": 1.76, "PBEsol": 1.8, "RPBE": 1.6}], "agreement": {"margin": 0.03, "all methods": {"on_each_member's_sign": {"agree": 4, "disagree": 0}, "on_each_pair's_order": {"agree": 6, "disagree": 0}}, "PBEsol against r²SCAN": {"on_each_member's_sign": {"agree": 4, "disagree": 0}, "on_each_pair's_order": {"agree": 6, "disagree": 0}, "mean_difference": -0.0175, "mean_absolute_difference_as_percent_of_the_mean_size": 3.6, "mean_absolute_difference_in_changes_between_members_as_percent_of_their_mean_size": 10.2}, "RPBE against r²SCAN": {"on_each_member's_sign": {"agree": 4, "disagree": 0}, "on_each_pair's_order": {"agree": 6, "disagree": 0}, "mean_difference": -0.185, "mean_absolute_difference_as_percent_of_the_mean_size": 12.5, "mean_absolute_difference_in_changes_between_members_as_percent_of_their_mean_size": 5.8}}}]}